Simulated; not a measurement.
{"formula": "BaMgZnBi2", "space_group": "P3m1", "property": "electric field gradients and quadrupole couplings", "method": {"name": "r²SCAN+rVV10", "program": "dft", "known_error": "In our tests on 74 crystals, 83 quadrupole couplings of various elements lay typically 10% from the measured ones, and within 25% four times in five, though small ones can be far off."}, "notes": ["The gradients are for atoms at rest. Vzz is the tensor's principal value of largest size. A coupling is the size of eQVzz/h, for the isotope's tabulated quadrupole moment Q (Stone, IAEA, INDC(NDS)-0833, 2021, and for Bi arXiv:2503.19488). A site's number counts its element's sites in the structure's order. The gradients are calculated with harder PAW data than usual, which can change the gradients at elements other than Bi by about a tenth.", "Spin–orbit coupling is left out, which can move the gradients at and beside Bi. In our tests it moved some heavy elements' by next to nothing, and Bi's in Bi₂Se₃ by over half."], "caution": "Some of these results are doubtful; see the notes after them.", "values": {"sites": {"Ba": {"Vzz_1e21_V_per_m2": -2.02, "asymmetry": 0.0, "isotope": "137Ba", "quadrupole_coupling_size_MHz": 11.5, "highest_NQR_line_MHz": 5.77}, "Mg": {"Vzz_1e21_V_per_m2": -0.13, "asymmetry": 0.0, "isotope": "25Mg", "quadrupole_coupling_size_MHz": 0.62, "highest_NQR_line_MHz": 0.186}, "Zn": {"Vzz_1e21_V_per_m2": -0.38, "asymmetry": 0.0, "isotope": "67Zn", "quadrupole_coupling_size_MHz": 1.12, "highest_NQR_line_MHz": 0.336}, "Bi1": {"Vzz_1e21_V_per_m2": -33.4, "asymmetry": 0.0, "Vzz_axis": "along c (towards a neighbouring Mg)", "isotope": "209Bi", "quadrupole_coupling_size_MHz": 340, "highest_NQR_line_MHz": 56.7}, "Bi2": {"Vzz_1e21_V_per_m2": 23.2, "asymmetry": 0.0, "Vzz_axis": "along c (towards a neighbouring Zn)", "isotope": "209Bi", "quadrupole_coupling_size_MHz": 236, "highest_NQR_line_MHz": 39.4}}}, "structure": {"cell": {"a": 4.757, "c": 8.184}, "sites": [["Ba", "1a", 0, 0, 0], ["Mg", "1b", "1/3", "2/3", 0.3815], ["Zn", "1c", "2/3", "1/3", 0.6245], ["Bi", "1b", "1/3", "2/3", 0.7328], ["Bi", "1c", "2/3", "1/3", 0.2722]], "relaxed_in": "r²SCAN+rVV10", "starting_structure": "a calculated one from the Open Quantum Materials Database"}, "ground_state": {"method": "r²SCAN+rVV10", "program": "dft", "energy_above_hull_meV_per_atom": 51, "magnetic_order": "none"}, "notes_on_the_results": {"notes": ["By Löwdin's projections, Bi1's p orbital along the axis of Vzz holds 1.52 electrons, and the two across it 1.41 each on average; Bi2's p orbital along the axis of Vzz holds 1.46 electrons, and the two across it 1.53 each on average. These counts move charge from anions to cations, so they compare only between sites with like neighbours, and to about 0.03 electron. In our tests an imbalance of under 0.2 electron followed the gradient poorly.", "At Ba, Mg and Zn, a coarser mesh of k-points may change the gradient by up to a quarter, or by 0.04 × 10²¹ V/m² where it is small.", "The remaining notes are on the crystal's structure and ground state.", "The ground state's bands, in r²SCAN+rVV10, touch or overlap only slightly, and that functional can close a real gap."]}, "run_times": {"this_property": ["r²SCAN+rVV10 single point with electric field gradients, 2 runs (5 atoms, 800 eV cutoff): 40 s (1,536 k-points) and 54 s (2,890 k-points) on 16 vCPUs (AMD EPYC).", "r²SCAN+rVV10 single point (5 atoms, 648 k-points): 14 s on 4 vCPUs (AMD EPYC).", "Together these used 26 vCPU-minutes."]}}